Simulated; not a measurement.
{"material": "amorphous SiO₂/largely crystalline HfO₂ with an oxide layer of 50% Bi and 50% Sc, at 3.6×10¹⁴ cations/cm²", "family": "thinner and thicker dipole layers between amorphous silica and largely crystalline hafnia", "design": {"dopant": "Sc", "codopant": "Bi", "share": 50, "cations": 4}, "added_cations_1e14_per_cm2": {"Bi": 1.81, "Sc": 1.81}, "method": "Learned potentials made this structure. NEP89 quenched the two films, and PET-MAD relaxed them, and then, with every mass set to 25 u, melted the middle of the stack at 5000 K, held it at 3200 K for 4.5 ps, cooled it to 1400 K in 9 ps and then to 100 K, and relaxed it. r²SCAN at 500 eV (PAW, Γ point, dipole correction) then relaxed it for up to 12 steps, towards 0.12 eV/Å. Atoms tagged 0 stayed where the potentials put them, and those tagged 2 moved as one body. The undoped stacks' and crystalline oxides' values were calculated beforehand in the DFT code, with the same PAW files. A threshold shift is the vacuum step of a blank, which is the same stack with a layer of HfO₂, less this stack's. The blank's layer has as many cations as this one. What HSE06 adds to the blank is taken from a blank with eight. No cell was tested for whether bonds still join the silica to the hafnia.", "check_against_measurements": "At this dose the method failed its check. With La, Al and Y, mean shifts from the blank were 0.165 V off, where predicting no shift gives 0.166, though the three came out in the measured order. From the stack with no layer, which wasn't the check's zero, they were 0.05 V off. The measured values were interpolated or scaled from other doses, and the other elements and quantities are unchecked at this one. No measured shift was compared for Bi. Measured with Sc alone, in other stacks: −0.05 V for a whole film of its oxide, with fixed charge taken out (Adachi et al., ECS Transactions 11(4), 157, 2007).", "limits": "There is no silicon channel, gate metal or fixed charge, and the layer was put at the interface by hand. The potentials have no explicit long-range electrostatics. PET-MAD's energies favour large dipoles more than r²SCAN's do, so it probably exaggerates differences between layers. The slab's free faces can set its gap. The melt's height is fixed by an assumed volume for each oxide, which the added thickness mostly repeats.", "note": "This is one small glass. Its step scatters from glass to glass by 0.6 to 1.2 V, depending on the layer, so only the mean of many is a prediction. A state's shares are as the DFT code divides it among the atoms, and another division would give other shares.", "zero_of_the_shifts": "The blank only adds HfO₂ to HfO₂, which should shift nothing, yet its vacuum step lies 0.21 ± 0.05 V from that of the stack with no layer, for an unknown cause. So the zero of these shifts is unsure by about that much, and those from the blank were mostly more negative than the measured ones.", "threshold_shift_of_all_cells_V": {"mean": -0.332, "standard_error": 0.062, "cells": 126, "mean_from_the_stack_with_no_layer": -0.119}, "r2SCAN": {"vacuum_step_hafnia_less_silica_eV": -1.568, "slab_gap_eV": 4.333, "highest_filled_state_shares": {"O": 0.95, "Si": 0.02, "Hf": 0.03, "Sc": 0.0, "Bi": 0.0}, "lowest_empty_state_shares": {"O": 0.43, "Si": 0.01, "Hf": 0.29, "Sc": 0.01, "Bi": 0.26}, "threshold_shift_V": 0.171, "largest_force_left_eV_per_angstrom": 0.08, "dopants": {"Bi": {"effective_coordination_number": 3.07, "oxygen_bond_angstrom": 2.134, "share_of_its_oxygens_on_Si": 0.57, "share_of_its_oxygens_on_Hf": 0.57}, "Sc": {"effective_coordination_number": 4.21, "oxygen_bond_angstrom": 2.044, "share_of_its_oxygens_on_Si": 0.78, "share_of_its_oxygens_on_Hf": 0.44}}, "Si_O_Si_bridges": 40, "oxygens_on_one_Si": 16, "O_O_bonds": 0}, "structure_from_the_learned_potentials": {"cell_angstrom": [10.5, 10.5, 28.0], "elements": "O Si Si Si O O O Si O O O Si Si O Si O Si Si Si O Si O O Si O O O Si Si O O O O O Si O O Si O O Si O O O O Si O O Si O O O O Si O Si O O O Si Si O O Si O O O O O O O O O O O O O O O Hf O O O Hf O O O Hf O O Hf O Hf O O O O Hf O O O Hf O O Hf O O Hf Hf Hf O O O Hf O Hf O O O O O Hf Hf Hf Hf O O O Hf Hf O O Hf O O O Hf Hf Hf O Hf O O O Sc Bi O Bi O O Sc O O O", "tags": "0011110000011011100100011010011000111010011111001101010011111000110111101221211111121212122121112112222112212112212122121212211112221222112122211111111111", "positions_angstrom": [[3.377, 3.662, 5.974], [4.443, 4.417, 6.958], [7.204, 6.621, 9.146], [2.154, 10.056, 13.09], [9.094, 7.752, 14.611], [2.192, 6.46, 11.46], [4.053, 10.207, 8.423], [3.452, 9.07, 7.42], [10.32, 10.194, 5.788], [0.429, 7.787, 7.071], [9.6, 4.135, 7.286], [4.92, 9.467, 14.211], [5.175, 0.598, 9.264], [0.727, 4.237, 5.331], [5.12, 4.997, 18.13], [4.429, 1.869, 9.971], [1.004, 7.581, 11.36], [1.226, 7.245, 8.42], [0.24, 4.218, 8.404], [3.103, 5.468, 13.661], [5.361, 7.169, 6.903], [0.87, 9.965, 8.243], [9.397, 2.346, 5.297], [8.597, 8.033, 11.517], [0.595, 1.028, 10.255], [4.699, 8.564, 6.516], [7.895, 1.588, 11.125], [9.644, 3.925, 5.699], [10.428, 0.563, 8.918], [1.407, 8.894, 12.213], [8.914, 10.483, 9.304], [4.219, 6.012, 6.836], [7.773, 5.666, 7.93], [6.551, 6.678, 5.911], [1.318, 1.952, 11.352], [6.58, 1.218, 8.603], [10.076, 3.749, 9.764], [0.819, 9.331, 6.743], [3.671, 9.473, 13.214], [2.749, 7.837, 8.258], [1.814, 3.294, 6.177], [8.215, 7.656, 9.916], [0.185, 2.619, 12.294], [7.381, 7.306, 12.358], [6.87, 1.511, 17.091], [3.485, 5.671, 12.098], [6.019, 4.172, 6.566], [0.948, 5.666, 8.516], [7.521, 0.587, 9.856], [6.139, 10.228, 10.331], [9.992, 1.498, 7.665], [9.998, 7.184, 11.87], [1.41, 1.772, 5.767], [3.699, 3.334, 9.95], [2.364, 9.515, 6.292], [7.235, 5.285, 6.421], [4.9, 6.524, 12.2], [2.189, 2.978, 10.443], [0.746, 7.894, 9.811], [6.993, 4.039, 14.292], [6.434, 6.06, 11.936], [4.112, 3.984, 8.483], [5.928, 7.349, 8.431], [10.37, 1.303, 6.083], [6.696, 5.653, 10.371], [7.362, 2.508, 13.83], [1.483, 3.366, 7.775], [8.657, 9.558, 11.992], [6.405, 9.651, 13.538], [6.964, 4.814, 12.807], [4.009, 4.453, 11.116], [8.346, 4.826, 5.304], [0.034, 4.219, 16.962], [3.363, 5.25, 20.885], [10.362, 10.499, 20.882], [6.554, 4.62, 17.491], [6.862, 7.777, 20.695], [4.856, 0.153, 15.276], [3.743, 4.539, 17.325], [5.03, 0.153, 17.251], [1.563, 9.167, 18.799], [1.676, 3.882, 18.823], [0.03, 9.303, 16.794], [10.363, 3.776, 22.271], [1.607, 1.363, 19.024], [8.611, 2.482, 22.642], [8.613, 1.444, 19.007], [1.612, 1.112, 21.165], [8.645, 3.918, 18.564], [5.112, 7.734, 22.651], [3.363, 3.774, 22.268], [5.121, 9.026, 18.656], [5.114, 1.111, 21.165], [1.628, 6.625, 19.04], [3.273, 9.496, 17.037], [6.818, 9.466, 16.887], [3.361, 2.523, 20.682], [8.561, 0.296, 17.11], [8.646, 9.257, 18.573], [1.616, 4.922, 22.702], [3.362, 10.496, 20.879], [8.612, 6.368, 21.182], [1.612, 2.482, 22.636], [2.945, 6.835, 16.713], [1.624, 5.395, 17.468], [8.613, 10.179, 22.699], [10.363, 5.252, 20.89], [6.974, 8.04, 18.459], [10.361, 9.031, 22.278], [1.622, 0.175, 17.335], [5.091, 3.832, 19.253], [5.112, 2.481, 22.637], [10.355, 2.527, 20.684], [8.644, 5.345, 17.038], [5.113, 4.921, 22.701], [10.312, 8.044, 18.564], [10.353, 7.778, 20.696], [8.61, 7.736, 22.657], [10.363, 1.372, 17.059], [6.861, 2.525, 20.682], [5.075, 1.359, 18.996], [8.612, 1.115, 21.168], [6.925, 2.789, 18.626], [5.115, 6.363, 21.179], [6.864, 3.774, 22.27], [7.404, 7.06, 16.711], [8.186, 4.615, 15.263], [10.432, 6.678, 17.033], [7.391, 8.499, 15.099], [3.362, 9.03, 22.274], [6.864, 5.25, 20.887], [1.614, 10.177, 22.696], [10.371, 2.796, 18.511], [5.111, 10.177, 22.697], [1.61, 7.735, 22.649], [8.614, 4.923, 22.703], [3.301, 8.047, 18.434], [3.363, 2.725, 18.632], [6.863, 9.029, 22.277], [3.26, 1.511, 17.068], [1.613, 6.364, 21.179], [6.863, 10.497, 20.882], [3.36, 7.775, 20.694], [8.607, 6.679, 19.001], [7.809, 0.558, 13.203], [0.558, 8.098, 15.07], [1.393, 10.113, 14.53], [8.946, 3.48, 11.496], [5.587, 4.599, 14.912], [5.224, 7.953, 14.883], [4.309, 6.045, 15.082], [5.082, 6.491, 18.799], [8.403, 10.359, 15.098], [2.212, 0.964, 12.289]]}, "structure_after_r2SCAN": {"cell_angstrom": [10.5, 10.5, 28.0], "elements": "O Si Si Si O O O Si O O O Si Si O Si O Si Si Si O Si O O Si O O O Si Si O O O O O Si O O Si O O Si O O O O Si O O Si O O O O Si O Si O O O Si Si O O Si O O O O O O O O O O O O O O O Hf O O O Hf O O O Hf O O Hf O Hf O O O O Hf O O O Hf O O Hf O O Hf Hf Hf O O O Hf O Hf O O O O O Hf Hf Hf Hf O O O Hf Hf O O Hf O O O Hf Hf Hf O Hf O O O Sc Bi O Bi O O Sc O O O", "tags": "0011110000011011100100011010011000111010011111001101010011111000110111101221211111121212122121112112222112212112212122121212211112221222112122211111111111", "positions_angstrom": [[3.377, 3.662, 5.974], [4.443, 4.417, 6.958], [7.141, 6.542, 9.13], [2.163, 9.82, 13.074], [9.115, 7.233, 14.313], [2.22, 6.416, 11.338], [4.053, 10.207, 8.423], [3.452, 9.07, 7.42], [10.32, 10.194, 5.788], [0.429, 7.787, 7.071], [9.6, 4.135, 7.286], [4.909, 9.097, 13.911], [5.242, 0.546, 9.204], [0.727, 4.237, 5.331], [5.128, 4.467, 17.736], [4.59, 1.845, 9.928], [0.964, 7.456, 11.311], [1.226, 7.245, 8.42], [0.24, 4.218, 8.404], [2.892, 5.218, 13.522], [5.361, 7.169, 6.903], [0.87, 9.965, 8.243], [9.397, 2.346, 5.297], [8.603, 7.738, 11.486], [0.468, 0.965, 10.332], [4.699, 8.564, 6.516], [8.017, 1.484, 10.996], [9.644, 3.925, 5.699], [10.428, 0.563, 8.918], [1.208, 8.713, 12.311], [8.94, 10.361, 9.192], [4.219, 6.012, 6.836], [7.773, 5.666, 7.93], [6.551, 6.678, 5.911], [1.396, 1.79, 11.362], [6.628, 1.121, 8.475], [10.118, 3.732, 9.778], [0.819, 9.331, 6.743], [3.61, 9.082, 12.97], [2.749, 7.837, 8.258], [1.814, 3.294, 6.177], [8.204, 7.474, 9.91], [0.389, 2.594, 12.332], [7.393, 6.96, 12.349], [6.909, 1.016, 16.705], [3.395, 5.514, 12.023], [6.019, 4.172, 6.566], [0.948, 5.666, 8.516], [7.581, 0.525, 9.725], [6.212, 10.192, 10.273], [9.992, 1.498, 7.665], [10.004, 6.868, 11.752], [1.41, 1.772, 5.767], [3.736, 3.224, 9.888], [2.364, 9.515, 6.292], [7.235, 5.285, 6.421], [4.857, 6.272, 12.302], [2.27, 2.706, 10.354], [0.733, 7.917, 9.8], [6.862, 3.639, 14.038], [6.355, 5.788, 11.863], [4.112, 3.984, 8.483], [5.928, 7.349, 8.431], [10.37, 1.303, 6.083], [6.525, 5.556, 10.272], [7.167, 2.106, 13.617], [1.483, 3.366, 7.775], [8.687, 9.258, 11.918], [6.348, 9.246, 13.178], [6.844, 4.427, 12.553], [3.957, 4.338, 11.057], [8.346, 4.826, 5.304], [0.032, 3.755, 16.58], [3.378, 4.698, 20.465], [10.376, 9.946, 20.462], [6.58, 4.117, 17.124], [6.876, 7.225, 20.274], [4.886, -0.176, 14.919], [3.733, 4.038, 16.958], [5.086, -0.347, 16.882], [1.57, 8.649, 18.319], [1.683, 3.371, 18.421], [-0.074, 8.841, 16.43], [10.378, 3.224, 21.85], [1.63, 0.847, 18.585], [8.626, 1.93, 22.222], [8.642, 0.916, 18.604], [1.627, 0.56, 20.744], [8.665, 3.388, 18.159], [5.126, 7.182, 22.23], [3.378, 3.222, 21.847], [5.161, 8.497, 18.279], [5.129, 0.559, 20.744], [1.625, 6.094, 18.63], [3.349, 9.008, 16.664], [6.861, 8.978, 16.518], [3.376, 1.971, 20.261], [8.612, -0.226, 16.763], [8.651, 8.731, 18.247], [1.631, 4.37, 22.281], [3.377, 9.944, 20.458], [8.627, 5.816, 20.761], [1.626, 1.93, 22.215], [2.961, 6.375, 16.347], [1.662, 4.867, 17.065], [8.627, 9.626, 22.278], [10.378, 4.7, 20.469], [6.989, 7.525, 18.057], [10.376, 8.479, 21.857], [1.672, -0.305, 16.79], [5.104, 3.295, 18.852], [5.127, 1.928, 22.216], [10.37, 1.975, 20.263], [8.653, 4.859, 16.673], [5.128, 4.369, 22.28], [10.335, 7.55, 18.175], [10.368, 7.226, 20.275], [8.624, 7.183, 22.236], [10.37, 0.902, 16.633], [6.876, 1.973, 20.262], [5.078, 0.829, 18.591], [8.626, 0.563, 20.747], [6.948, 2.28, 18.223], [5.129, 5.811, 20.758], [6.878, 3.222, 21.849], [7.395, 6.572, 16.303], [8.153, 4.173, 14.889], [10.499, 6.222, 16.578], [7.402, 8.049, 14.69], [3.377, 8.478, 21.853], [6.879, 4.698, 20.466], [1.628, 9.625, 22.275], [10.399, 2.278, 18.099], [5.126, 9.625, 22.276], [1.624, 7.183, 22.228], [8.629, 4.371, 22.282], [3.32, 7.557, 18.054], [3.36, 2.201, 18.221], [6.877, 8.477, 21.856], [3.28, 1.039, 16.642], [1.627, 5.812, 20.758], [6.878, 9.945, 20.462], [3.375, 7.223, 20.273], [8.641, 6.132, 18.563], [7.687, 0.241, 12.971], [0.533, 7.586, 14.796], [1.602, 9.884, 14.59], [9.092, 3.336, 11.541], [5.488, 4.228, 14.663], [5.206, 7.628, 14.653], [4.288, 5.757, 14.793], [5.085, 5.955, 18.405], [8.38, 9.904, 14.731], [2.231, 0.712, 12.25]]}, "run_times": ["melt and quench of 2 cells with the learned potential PET-MAD, 64 runs (154 atoms): 2,175 to 4,203 s each on 4 vCPUs (AMD EPYC, Intel Xeon).", "r²SCAN relaxation, 128 runs (154 atoms): 75 to 1,168 s each on 16 vCPUs (AMD EPYC, Intel Xeon).", "HSE06 single point, 4 runs (154 atoms): 345 to 671 s each on 16 vCPUs (AMD EPYC, Intel Xeon)."]}